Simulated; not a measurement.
{"formula": "SrCu6Si2", "space_group": "P4/mmm", "property": "optical response and colour of a metal", "method": {"name": "r²SCAN", "program": "dft", "known_error": "In our tests on 21 metals, its reflectance near 633 nm missed the measured one by 4 percentage points in the median, but by 19 to 28 in copper, TiN and AuAl₂, and in an earlier test by 38 in VN."}, "notes": ["The spectrum is that of independent particles, without local fields or spin–orbit coupling. The free electrons' damping isn't calculated, but taken as 0.1 eV. The transitions between bands are smeared by 0.1 eV, and their lifetimes, which would smooth peaks and dips, are left out.", "A reflectance is a flat surface's at normal incidence, and the colour is that of its mirror reflection in daylight. They and ε are means over polarisations. The film is free-standing and has that mean ε, and the sunlight is AM1.5G. The sphere is far smaller than the wavelength, and a value for a range is a mean over photon energy.", "r²SCAN puts the filled d bands of Cu too high, so any transitions from them begin too low, in a true metal by some tenths of an eV.", "The lowest plasmon is taken as the first energy at which ε₁ rises through zero with an ε₂ under 2, or under 5 if that zero is sharp. The strongest peak of energy loss can lie far higher. Over 8 eV ε₁ often grazes zero, so the plasmon can be many eV wide, and another zero could have counted. Its energy hasn't been tested against measurement."], "values": {"unscreened_plasma_energy_of_free_electrons_eV": 5.42, "least_unscreened_plasma_energy_over_polarisations_eV": 4.77, "polarisation_of_plasmon_and_onset": "across c", "lowest_plasmon_eV": 14.25, "interband_onset_eV": null, "reflectance_percent": {"450 nm": 52, "550 nm": 57, "633 nm": 61, "650 nm": 62}, "permittivity_at_633_nm": {"ε1": -8.0, "ε2": 14}, "interband_ε2": {"0.5 eV": 39, "0.75 eV": 53, "1 eV": 37, "1.25 eV": 26, "1.5 eV": 18, "2 eV": 13, "3 eV": 9.1, "5 eV": 6.3}, "plasmonic_quality_−ε1/ε2_at_633_nm": 0.56, "colour_CIELAB": {"L*": 80, "a*": 1, "b*": 4, "C*": 5}, "sunlight_absorbed_by_an_opaque_piece_percent": 35, "daylight_through_a_10_nm_film_percent": 32, "width_of_hyperbolic_range_eV": 0.0, "absorption_of_a_small_sphere_in_water_um2_per_um3": {"400 to 700 nm": 21, "700 to 1350 nm": 5.9}, "mean_interband_ε2_from_800_to_2500_nm": 35}, "structure": {"cell": {"a": 4.158, "c": 7.659}, "sites": [["Sr", "1a", 0, 0, 0], ["Cu", "1b", 0, 0, 0.5], ["Cu", "1d", 0.5, 0.5, 0.5], ["Cu", "4i", 0, 0.5, 0.3203], ["Si", "2h", 0.5, 0.5, 0.1654]], "relaxed_in": "r²SCAN", "starting_structure": "a calculated one from the Alexandria database"}, "ground_state": {"method": "r²SCAN", "program": "dft", "energy_above_hull_meV_per_atom": 42, "magnetic_order": "none"}, "notes_on_the_results": {"notes": ["The free electrons' plasma energy is 5.42 eV (5.7 across c and 4.8 along c). The plasmon is given for light polarised across c, where the crystal conducts best. With the transitions between bands, the lowest plasmon lies at 14.25 eV, where that polarisation's ε₁ rises through zero and ε₂, with the free electrons' part, is 0.87.", "Up to 8 eV, the mean ε₂ of the transitions between bands has a local peak of 53 at 0.8 eV. For light polarised across c, the ε₂ of the transitions between bands is already over 1 at 0.3 eV, the lowest energy that is looked at, so no onset is given. A clear window, in which it stays under 1 just above the plasmon, is looked for only where the plasmon lies under 5 eV.", "At 633 nm, by axis, ε is −3.6 + 14i across c and −17 + 14i along c. Depending on the polarisation, it reflects 54% across c and 75% along c, a contrast of 21 points.", "The absorption of a small sphere of it in water has no strong, clear peak between 0.5 and 5 eV, but rises to 72 μm² per μm³ by 5 eV. The sphere's plasmon needs ε₁ near −3.5 and a small ε₂.", "From 4.70 eV to 5.02 eV, ε₁ is negative for one polarisation and positive for another, and that is the widest of several such stretches. But to count as hyperbolic it has to be larger in size than ε₂ in both, and no such range is 0.05 eV wide. Within that stretch it comes nearest at 4.92 eV, where ε is −0.98 + 6.6i across c and 0.11 + 6.2i along c."]}, "run_times": {"this_property": ["r²SCAN single point with independent-particle optics (9 atoms, 432 k-points, 115 bands, k·p interpolation between the k-points): 91 s on 4 vCPUs (AMD EPYC)."]}}